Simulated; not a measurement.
{"formula": "Ti4Ir3Cu", "space_group": "Fmmm", "property": "Mössbauer parameters", "of": {"nucleus": "193Ir"}, "method": {"name": "r²SCAN", "program": "dft", "known_error": "These runs use's own PAW data, which differ from the ground state's."}, "notes": ["Spin–orbit coupling is left out, which can move the gradients at and beside Ir. In our tests it moved some heavy elements' by next to nothing, and Bi's in Bi₂Se₃ by over half."], "values": {"sites": {"Ir1": {"isomer_shift_mm_per_s": 1.97, "quadrupole_splitting_mm_per_s": 1.42, "Vzz_1e21_V_per_m2": 8.79, "asymmetry": 0.54, "Vzz_axis": "along c"}, "Ir2": {"isomer_shift_mm_per_s": 1.58, "quadrupole_splitting_mm_per_s": 1.37, "Vzz_1e21_V_per_m2": 8.57, "asymmetry": 0.47, "Vzz_axis": "along b"}}, "mean_isomer_shift_mm_per_s": 1.71}, "structure": {"cell": {"a": 5.934, "b": 6.73, "c": 11.777}, "sites": [["Ti", "16j", 0.25, 0.25, 0.1243], ["Ir", "4a", 0, 0, 0], ["Ir", "8i", 0, 0, 0.255], ["Cu", "4b", 0, 0, 0.5]], "relaxed_in": "r²SCAN", "starting_structure": "a calculated one from the Alexandria database"}, "ground_state": {"method": "r²SCAN", "program": "dft", "energy_above_hull_meV_per_atom": 20, "magnetic_order": "none"}, "notes_on_the_results": {"notes": ["The parameters are for atoms at rest. Velocities are for the γ ray of 73 keV. The splitting has the sign of eQVzz, for the ground level's tabulated quadrupole moment Q of +751 mb (Stone, IAEA, INDC(NDS)-0833, 2021). A site's number counts its element's sites in the structure's order.", "By Löwdin's projections in the DFT code, Ir1's d orbitals hold 7.98 electrons, and dxy + dx²−y² − (dxz + dyz)/2 − dz² is +0.03, with z along the axis of Vzz; Ir2's d orbitals hold 8.02 electrons, and dxy + dx²−y² − (dxz + dyz)/2 − dz² is −0.09, with z along the axis of Vzz. These counts move charge from anions to cations, so they compare only between sites with like neighbours, and to about 0.03 electron. A positive imbalance makes Vzz more positive, but uneven p orbitals, which aren't counted, often outweigh it.", "The isomer shift is against Ir metal, from the density at the nucleus by a straight line that is fitted to the measured shifts of 7 sites. So few sites make the known error itself unsure, and five of them are complex ions, which we calculated in salts of our own choice."]}, "run_times": {"this_property": ["r²SCAN single point with electric field gradients (8 atoms, 3,456 k-points): 95 s on 4 vCPUs (Intel Xeon).", "r²SCAN single point with electric field gradients on a coarser k-mesh as a check (8 atoms, 1,536 k-points): 84 s on 4 vCPUs (Intel Xeon).", "r²SCAN single point (8 atoms, 720 k-points): 25 s on 4 vCPUs (AMD EPYC).", "Together these used 14 vCPU-minutes."]}}